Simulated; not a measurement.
{"property": "how strain changes a hop's barrier", "host": "rock-salt MgO", "formula": "MgO", "defect": "an interstitial H", "symbol": "H_i", "method": "Plane-wave PAW DFT, in a supercell of 160 sites with one k-point away from Γ, Gaussian smearing of 0.01 eV and no symmetry, at 0 K and without vibrations, dispersion or spin–orbit coupling. The starts are the lowest form and the highest saddle of the lowest path for long-range travel that a search with elastic bands had found in r²SCAN, without strain and with an older build. r²SCAN relaxed the atoms to 0.005 eV/Å without strain, and to 0.01 at each strain of the series. The saddle, to twice those forces, came from a minimum-mode search that tested its curvature and order once but not its ends, and was mostly followed by relaxations across that mode and our own Newton steps along it. HSE06 and PBEsol each moved the atoms again, without strain. Each method has its own lattice and elastic constants, and its cutoff's middle is 570 eV in r²SCAN, 510 eV in HSE06 and 510 eV in PBEsol. Each relaxed cell was searched for lower electronic states. A strained one starts from the unstrained structure and magnetic order, so another form may come lower under strain. Dipoles come from the stress less the perfect supercell's, averaged over the defect's own symmetry. Charged formation energies have Kumagai and Oba's correction, with r²SCAN's static permittivity and its slope in the strain. Their dipoles take the band edge's own slope, in place of the program's estimated offset. A barrier is a plain difference of energies.", "known_error": "This kind missed its check against measurements. The main methods missed five measured migration volumes, all small, by 93% of their mean size on average. Only one was in a host with a gap, germanium, where r²SCAN has the right sign but over twice the size. No saddle's anisotropy was checked. A migration volume can depend on the supercell's size, mostly in oxides and Ge. In r²SCAN a larger supercell changed 13 of 77 migration volumes by over 10% and 0.5 Å³, with a median of 19% among those. Ten of them were among the 32 in oxides, and two among the five in Ge.", "definitions": "Strain and stress are positive in tension. The conventional cell's a lies along x and its b in the plane of x and y, and tensors are listed as xx, yy, zz, yz, xz and xy. The elastic dipole is minus the formation energy's slope in the strain, with the atoms' chemical potentials fixed. The relaxation volume is that energy's slope in the pressure, where 1 Å³ is 6.24 meV/GPa. It's the crystal's change of volume at a fixed number of sites. An atom's listed neighbours are only its nearest, and may leave out bonds that are over about a tenth longer. A charged defect's values depend on where its electrons go, and have the Fermi level tied to the valence band's top unless they name the conduction band. Where a strain splits either edge, dipoles and slopes take its mean. The barrier is the saddle's energy over the lowest form's, which needn't lie beside it, and leaves out the defect's formation. The migration dipole is the saddle's less the mean over the lowest form's orientations, and a positive migration volume means that pressure raises the barrier. Under biaxial strain the crystal is a film on the named plane with a free face, and under uniaxial stress a bar along the named direction with free sides, both by linear elasticity. Slopes are for the printed orientation under each equivalent plane or direction. The series takes at each sign the one that lowers the energy most, as if the defect could turn, and does so for the form and the saddle separately, so it gives the easiest copy of this hop, which needn't be enough for long-range travel. The barrier's slopes hold only while a strain splits the lowest form's orientations by less than kT.", "notes": ["Another form lay within 0.15 eV of the lowest, and could fall below it under strain.", "This charge needn't be the stable one at a given Fermi level."], "host_crystal": {"space_group": "Fm-3m", "a_b_c_Å": {"r²SCAN": [4.204, 4.204, 4.204], "HSE06": [4.202, 4.202, 4.202], "PBEsol": [4.215, 4.215, 4.215]}, "volume_per_atom_Å3": {"r²SCAN": 9.29, "HSE06": 9.27, "PBEsol": 9.36}, "bulk_modulus_GPa": {"r²SCAN": 167, "HSE06": 167, "PBEsol": 157}, "elastic_constants_in_r²SCAN_GPa": {"C11": 310, "C12": 95, "C44": 157}, "band_gap_eV": {"r²SCAN": 5.69, "HSE06": 6.55, "PBEsol": 4.62}, "gap_under_pressure_meV_per_GPa": {"r²SCAN": 61.2, "HSE06": 64.5, "PBEsol": 61.0}}, "lowest_form": {"charge": 1, "net_spin_μB": 0, "structure_in_r²SCAN": {"point_group_within_0.1_Å": "3m", "in_words": "One H lies between the sites, with 1 O at 0.97 Å.", "nearest_atoms_Å": ["H 0.00 0.00 0.00", "O 0.56 0.56 -0.56"]}, "Bader_charges_and_volumes_in_r²SCAN": "H +0.49 e and 1.6 Å³; the perfect host's Mg +1.74 e and 4.4 Å³; the perfect host's O -1.74 e and 14.1 Å³", "elastic_dipole_eV": {"r²SCAN": [5.1, 5.1, 5.1, 1.8, 1.8, -1.8], "HSE06": [5.0, 5.0, 5.0, 1.8, 1.8, -1.8], "PBEsol": [4.9, 4.9, 4.9, 1.8, 1.8, -1.8]}, "relaxation_volume_Å3": {"r²SCAN": 4.9, "HSE06": 4.8, "PBEsol": 5.0}, "relaxation_volume_with_the_Fermi_level_at_the_conduction_band_Å3": {"r²SCAN": 14.7, "HSE06": 15.1, "PBEsol": 14.8}}, "saddle": {"charge": 1, "net_spin_μB": 0, "structure_in_r²SCAN": {"point_group_within_0.1_Å": "mmm", "in_words": "One H lies between the sites, with 2 O at 1.25 Å and 2 Mg at 1.76 Å.", "nearest_atoms_Å": ["H 0.00 0.00 0.00", "O 0.00 0.88 -0.88", "O 0.00 -0.88 0.88", "Mg 0.00 1.24 1.24", "Mg 0.00 -1.24 -1.24"]}, "Bader_charges_and_volumes_in_r²SCAN": "H +0.51 e and 1.2 Å³", "elastic_dipole_eV": {"r²SCAN": [2.7, 5.6, 5.6, 6.9, 0.0, 0.0], "HSE06": [2.5, 5.5, 5.5, 6.9, 0.0, 0.0], "PBEsol": [2.6, 5.6, 5.6, 6.5, 0.0, 0.0]}, "relaxation_volume_Å3": {"r²SCAN": 4.4, "HSE06": 4.3, "PBEsol": 4.7}, "relaxation_volume_with_the_Fermi_level_at_the_conduction_band_Å3": {"r²SCAN": 14.2, "HSE06": 14.6, "PBEsol": 14.4}}, "hop": {"largest_moves_between_its_ends": "H by (0.0, 1.0, -1.0) Å", "barrier_eV": {"r²SCAN": 0.34, "HSE06": 0.36, "PBEsol": 0.22}, "migration_dipole_eV": {"r²SCAN": [-2.4, 0.5, 0.5, 6.9, 0.0, 0.0], "HSE06": [-2.4, 0.5, 0.5, 6.9, 0.0, 0.0], "PBEsol": [-2.3, 0.6, 0.6, 6.5, 0.0, 0.0]}, "migration_volume_Å3": {"r²SCAN": -0.5, "HSE06": -0.5, "PBEsol": -0.3}, "slopes_of_the_barrier": {"meV_per_%_of_biaxial_strain": {"(0 0 1), (0 1 0)": {"r²SCAN": 22, "HSE06": 23, "PBEsol": 20}, "(1 0 0)": {"r²SCAN": -24, "HSE06": -25, "PBEsol": -27}}, "meV_per_%_of_strain_under_uniaxial_stress": {"[1 1 0], [1 -1 0], [1 0 -1], [1 0 1]": {"r²SCAN": 11, "HSE06": 11, "PBEsol": 10}, "[0 1 1]": {"r²SCAN": -83, "HSE06": -84, "PBEsol": -82}, "[0 1 -1]": {"r²SCAN": 61, "HSE06": 60, "PBEsol": 56}}}, "classical_rates_with_an_assumed_prefactor_of_1e13_per_s": {"at_400_°C": {"log10_of_hops_per_s": {"r²SCAN": 10.5, "HSE06": 10.3, "PBEsol": 11.3}, "factor_at_1_GPa_of_pressure": {"r²SCAN": 1.1, "HSE06": 1.1, "PBEsol": 1.0}, "range_of_the_methods_in_decades": 1.0}}}, "agreement_of_the_methods": "Each of the defect's volumes and slopes has 3 methods. Of the 9 that aren't close to zero, they agree on every sign, and their range is a median 7% of the largest size.", "series_in_r²SCAN": {"hydrostatic_pressure": {"volume_change_%": [-1.5, 0.0, 1.5], "pressure_GPa": [2.58, 0.0, -2.42], "lowest_form": {"mean_distance_from_H_to_its_1_nearest_O_Å": [0.971, 0.971, 0.971]}, "saddle": {"mean_distance_from_H_to_its_2_nearest_O_Å": [1.245, 1.247, 1.248]}, "barrier_eV": [0.328, 0.336, 0.343]}, "biaxial_strain_on_(0 0 1)_unless_another_is_named": {"strain_%": [-2.0, -1.0, 0.0, 1.0, 2.0], "stress_GPa": [-7.88, -3.7, 0.0, 3.26, 6.12], "volume_change_per_unit_strain": 1.39, "lowest_form": {"mean_distance_from_H_to_its_1_nearest_O_Å": [0.971, 0.971, 0.971, 0.971, 0.971]}, "saddle": {"plane": ["(0 0 1)", "(0 0 1)", null, "(1 0 0)", "(1 0 0)"], "mean_distance_from_H_to_its_2_nearest_O_Å": [1.245, 1.246, 1.247, 1.249, 1.25]}, "barrier_eV": [0.295, 0.315, 0.336, 0.316, 0.305]}, "uniaxial_stress_along_[1 1 0]_unless_another_is_named": {"strain_%": [-1.0, 0.0, 1.0], "stress_GPa": [-3.4, 0.0, 3.19], "volume_change_per_unit_strain": 0.66, "lowest_form": {"direction": ["[1 1 0]", null, "[1 -1 0]"], "mean_distance_from_H_to_its_1_nearest_O_Å": [0.971, 0.971, 0.971]}, "saddle": {"direction": ["[0 1 -1]", null, "[0 1 1]"], "mean_distance_from_H_to_its_2_nearest_O_Å": [1.244, 1.247, 1.247]}, "barrier_eV": [0.294, 0.336, 0.277]}}, "run_times": ["r²SCAN relaxation and search for lower states of the perfect supercell, in the DFT code (160 atoms): 104 s on 8 vCPUs (AMD EPYC).", "r²SCAN relaxation and search for lower states, in the DFT code (161 atoms): 113 s on 8 vCPUs (AMD EPYC).", "r²SCAN relaxations and searches for lower states under strain of the perfect supercell, in the DFT code, 7 runs (160 atoms): 140 to 279 s each on 8 vCPUs (AMD EPYC).", "r²SCAN relaxations and searches for lower states under strain, in the DFT code (161 atoms): 635 s on 8 vCPUs (AMD EPYC).", "r²SCAN saddle search and search for lower states, in the DFT code (161 atoms): 394 s on 8 vCPUs (AMD EPYC).", "r²SCAN saddle searches and searches for lower states under strain, in the DFT code (161 atoms): 628 s on 8 vCPUs (AMD EPYC).", "HSE06 relaxation and search for lower states of the perfect supercell, in the DFT code (160 atoms): 27 s on one H100.", "HSE06 relaxation and search for lower states, in the DFT code (161 atoms): 29 s on one H200.", "HSE06 saddle search and search for lower states, in the DFT code (161 atoms): 23 s on one H200.", "PBEsol relaxation and search for lower states of the perfect supercell, in the DFT code (160 atoms): 60 s on 8 vCPUs (AMD EPYC).", "PBEsol relaxation and search for lower states, in the DFT code (161 atoms): 61 s on 8 vCPUs (AMD EPYC).", "PBEsol saddle search and search for lower states, in the DFT code (161 atoms): 78 s on 8 vCPUs (AMD EPYC)."]}